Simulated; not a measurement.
{"material": "amorphous SiO₂/largely crystalline HfO₂ with an oxide layer of 50% Li and 50% Sn, at 3.6×10¹⁴ cations/cm²", "family": "thinner and thicker dipole layers between amorphous silica and largely crystalline hafnia", "design": {"dopant": "Sn", "codopant": "Li", "share": 50, "cations": 4}, "added_cations_1e14_per_cm2": {"Li": 1.81, "Sn": 1.81}, "method": "Learned potentials made this structure. NEP89 quenched the two films, and PET-MAD relaxed them, and then, with every mass set to 25 u, melted the middle of the stack at 5000 K, held it at 3200 K for 4.5 ps, cooled it to 1400 K in 9 ps and then to 100 K, and relaxed it. r²SCAN at 500 eV (PAW, Γ point, dipole correction) then relaxed it for up to 12 steps, towards 0.12 eV/Å. Atoms tagged 0 stayed where the potentials put them, and those tagged 2 moved as one body. The undoped stacks' and crystalline oxides' values were calculated beforehand in the DFT code, with the same PAW files. A threshold shift is the vacuum step of a blank, which is the same stack with a layer of HfO₂, less this stack's. The blank's layer has as many cations as this one. What HSE06 adds to the blank is taken from a blank with eight. No cell was tested for whether bonds still join the silica to the hafnia.", "check_against_measurements": "At this dose the method failed its check. With La, Al and Y, mean shifts from the blank were 0.165 V off, where predicting no shift gives 0.166, though the three came out in the measured order. From the stack with no layer, which wasn't the check's zero, they were 0.05 V off. The measured values were interpolated or scaled from other doses, and the other elements and quantities are unchecked at this one. No measured shift was compared for Li. No measured shift was compared for Sn.", "limits": "There is no silicon channel, gate metal or fixed charge, and the layer was put at the interface by hand. The potentials have no explicit long-range electrostatics. PET-MAD's energies favour large dipoles more than r²SCAN's do, so it probably exaggerates differences between layers. The slab's free faces can set its gap. The melt's height is fixed by an assumed volume for each oxide, which the added thickness mostly repeats.", "note": "This is one small glass. Its step scatters from glass to glass by 0.6 to 1.2 V, depending on the layer, so only the mean of many is a prediction. A state's shares are as the DFT code divides it among the atoms, and another division would give other shares.", "zero_of_the_shifts": "The blank only adds HfO₂ to HfO₂, which should shift nothing, yet its vacuum step lies 0.21 ± 0.05 V from that of the stack with no layer, for an unknown cause. So the zero of these shifts is unsure by about that much, and those from the blank were mostly more negative than the measured ones.", "threshold_shift_of_all_cells_V": {"mean": -0.306, "standard_error": 0.077, "cells": 124, "mean_from_the_stack_with_no_layer": -0.094}, "r2SCAN": {"vacuum_step_hafnia_less_silica_eV": -0.704, "slab_gap_eV": 3.514, "highest_filled_state_shares": {"O": 0.95, "Si": 0.0, "Hf": 0.05, "Sn": 0.0, "Li": 0.0}, "lowest_empty_state_shares": {"O": 0.48, "Si": 0.03, "Hf": 0.27, "Sn": 0.22, "Li": 0.01}, "threshold_shift_V": -0.218, "largest_force_left_eV_per_angstrom": 0.097, "dopants": {"Li": {"effective_coordination_number": 2.65, "oxygen_bond_angstrom": 1.983, "share_of_its_oxygens_on_Si": 0.6, "share_of_its_oxygens_on_Hf": 0.6}, "Sn": {"effective_coordination_number": 4.47, "oxygen_bond_angstrom": 2.0, "share_of_its_oxygens_on_Si": 0.67, "share_of_its_oxygens_on_Hf": 0.33}}, "Si_O_Si_bridges": 41, "oxygens_on_one_Si": 14, "O_O_bonds": 0}, "structure_from_the_learned_potentials": {"cell_angstrom": [10.5, 10.5, 28.0], "elements": "O O Si Si Si O O O Si O O Si O O Si O Si O Si Si O O O O O Si O Si O O O O Si O Si Si O O Si O O O O Si O O O O O O Si O O Si O O O O O O Si O Si O Si Si O O O Si Si O O O O O O O Hf O O Hf O Hf O Hf Hf O Hf O Hf Hf O O Hf O O O Hf O O O O O O Hf O O Hf O O Hf O O Hf O Hf O Hf O Hf Hf Hf O Hf O Hf O O O Hf O O O O O O O O O Hf O O Hf Sn O Li Sn O O O Li O", "tags": "111000111001100110111010000111100000001000100111101011110011111010111000221111211121221112211211222122211221112111112111122122111212121122111112111111111", "positions_angstrom": [[5.519, 9.538, 10.965], [9.607, 0.718, 10.736], [0.398, 5.986, 10.898], [5.177, 0.056, 7.046], [10.236, 8.836, 7.431], [8.065, 0.122, 8.745], [2.38, 3.772, 12.192], [1.562, 0.067, 10.914], [6.462, 2.854, 11.748], [1.141, 4.42, 7.825], [4.697, 5.555, 5.865], [1.04, 3.185, 11.476], [7.951, 10.427, 13.967], [2.021, 5.082, 5.46], [1.091, 3.98, 6.259], [1.728, 6.272, 11.835], [4.59, 9.164, 14.099], [6.965, 6.523, 7.008], [9.047, 9.995, 9.853], [2.913, 5.185, 11.554], [0.897, 6.341, 9.397], [5.476, 10.496, 8.609], [7.817, 6.683, 9.362], [4.266, 1.364, 6.646], [8.49, 2.088, 7.016], [3.159, 6.142, 5.991], [2.283, 10.496, 5.675], [5.294, 0.407, 10.155], [1.541, 2.509, 10.095], [0.51, 2.016, 12.453], [4.753, 7.098, 10.285], [9.384, 10.019, 6.636], [2.674, 8.983, 6.189], [4.204, 9.258, 6.766], [2.622, 1.268, 6.659], [8.585, 3.684, 6.672], [8.774, 4.814, 7.852], [2.877, 6.382, 7.578], [2.267, 1.098, 9.835], [6.706, 0.15, 6.439], [2.934, 7.616, 5.307], [1.292, 8.655, 7.02], [10.448, 10.001, 13.043], [8.154, 0.487, 7.167], [1.854, 2.555, 6.08], [8.382, 9.049, 10.969], [3.016, 4.97, 9.909], [5.187, 3.037, 12.87], [6.496, 4.194, 10.886], [9.471, 7.399, 7.239], [4.948, 4.544, 13.581], [7.084, 4.106, 6.081], [6.828, 7.167, 11.633], [9.494, 10.206, 14.386], [6.242, 1.539, 10.826], [4.757, 8.061, 12.92], [10.009, 3.853, 5.826], [5.543, 4.683, 8.229], [4.99, 0.15, 13.612], [9.627, 6.812, 11.317], [8.378, 7.687, 11.828], [4.276, 5.428, 12.365], [0.272, 0.524, 11.838], [2.164, 1.002, 8.218], [5.421, 8.017, 11.452], [2.068, 5.464, 8.641], [10.234, 0.151, 17.488], [3.809, 1.053, 10.331], [4.091, 4.634, 14.947], [8.352, 6.4, 7.871], [6.032, 5.204, 6.755], [10.206, 9.215, 9.012], [9.407, 3.385, 21.049], [1.902, 10.246, 20.43], [7.655, 9.206, 19.088], [8.13, 5.573, 15.602], [9.79, 4.979, 13.79], [3.223, 8.85, 14.879], [3.344, 8.646, 20.878], [9.614, 8.876, 15.419], [9.716, 2.132, 18.913], [8.892, 9.076, 17.458], [9.986, 8.73, 22.693], [5.865, 3.776, 19.643], [1.932, 1.651, 22.355], [3.113, 1.61, 20.692], [6.476, 0.548, 15.164], [5.082, 5.807, 19.782], [8.86, 5.31, 17.494], [4.161, 3.428, 20.844], [8.719, 1.467, 20.844], [1.348, 10.136, 18.497], [0.1, 8.453, 18.455], [6.843, 4.802, 21.589], [5.961, 10.476, 19.754], [2.326, 3.373, 16.95], [9.798, 7.08, 20.807], [7.245, 7.793, 22.62], [5.969, 6.666, 21.668], [4.604, 1.395, 19.037], [9.912, 10.221, 20.553], [1.537, 3.602, 20.555], [2.013, 8.698, 22.508], [6.906, 2.009, 19.976], [2.75, 8.408, 18.823], [0.659, 6.972, 22.268], [1.756, 6.862, 20.57], [2.813, 10.407, 17.134], [6.198, 7.463, 18.641], [4.878, 3.752, 17.855], [1.925, 5.077, 22.578], [3.674, 1.858, 17.332], [2.487, 5.131, 18.768], [7.702, 0.213, 16.815], [9.153, 1.749, 16.787], [7.468, 6.921, 20.224], [8.752, 5.29, 20.809], [5.083, 6.704, 17.044], [0.837, 3.411, 18.538], [6.43, 5.099, 13.875], [1.256, 6.797, 18.382], [3.056, 5.222, 20.869], [0.544, 3.434, 22.249], [7.895, 7.229, 17.488], [8.415, 8.589, 21.215], [9.928, 1.469, 22.536], [3.82, 8.545, 16.786], [10.42, 6.449, 16.682], [4.907, 1.548, 15.902], [7.412, 10.383, 21.212], [3.656, 5.076, 16.888], [9.948, 5.26, 22.589], [2.538, 6.852, 16.783], [5.429, 8.438, 20.431], [7.642, 2.523, 15.502], [7.632, 4.623, 18.945], [3.974, 6.813, 21.93], [4.34, 0.07, 21.116], [7.803, 2.735, 12.626], [10.288, 5.247, 19.031], [9.619, 6.677, 14.784], [1.997, 1.685, 18.89], [10.005, 1.056, 15.135], [0.72, 10.319, 22.142], [8.11, 3.954, 14.162], [0.067, 4.392, 11.042], [4.0, 1.612, 13.158], [6.116, 5.733, 9.808], [9.924, 3.654, 16.898], [5.292, 9.236, 18.084], [5.649, 9.021, 15.392], [6.411, 6.562, 15.364], [8.567, 7.679, 13.419]]}, "structure_after_r2SCAN": {"cell_angstrom": [10.5, 10.5, 28.0], "elements": "O O Si Si Si O O O Si O O Si O O Si O Si O Si Si O O O O O Si O Si O O O O Si O Si Si O O Si O O O O Si O O O O O O Si O O Si O O O O O O Si O Si O Si Si O O O Si Si O O O O O O O Hf O O Hf O Hf O Hf Hf O Hf O Hf Hf O O Hf O O O Hf O O O O O O Hf O O Hf O O Hf O O Hf O Hf O Hf O Hf Hf Hf O Hf O Hf O O O Hf O O O O O O O O O Hf O O Hf Sn O Li Sn O O O Li O", "tags": "111000111001100110111010000111100000001000100111101011110011111010111000221111211121221112211211222122211221112111112111122122111212121122111112111111111", "positions_angstrom": [[5.599, 9.624, 10.968], [9.668, 0.751, 10.693], [0.411, 6.024, 10.888], [5.177, 0.056, 7.046], [10.236, 8.836, 7.431], [8.065, 0.122, 8.745], [2.408, 3.838, 12.197], [1.623, 0.105, 10.884], [6.51, 2.936, 11.723], [1.141, 4.42, 7.825], [4.697, 5.555, 5.865], [1.085, 3.232, 11.465], [8.068, 10.551, 13.906], [2.021, 5.082, 5.46], [1.091, 3.98, 6.259], [1.744, 6.331, 11.816], [4.683, 9.312, 14.066], [6.965, 6.523, 7.008], [9.069, 10.022, 9.847], [2.936, 5.247, 11.551], [0.902, 6.357, 9.38], [5.476, 10.496, 8.609], [7.81, 6.701, 9.352], [4.266, 1.364, 6.646], [8.49, 2.088, 7.016], [3.159, 6.142, 5.991], [2.283, 10.496, 5.675], [5.342, 0.475, 10.144], [1.611, 2.562, 10.09], [0.552, 2.053, 12.419], [4.781, 7.196, 10.262], [9.384, 10.019, 6.636], [2.674, 8.983, 6.189], [4.204, 9.258, 6.766], [2.622, 1.268, 6.659], [8.585, 3.684, 6.672], [8.774, 4.814, 7.852], [2.877, 6.382, 7.578], [2.322, 1.145, 9.823], [6.706, 0.15, 6.439], [2.934, 7.616, 5.307], [1.292, 8.655, 7.02], [10.541, 10.034, 12.997], [8.154, 0.487, 7.167], [1.854, 2.555, 6.08], [8.408, 9.102, 10.977], [3.042, 5.016, 9.906], [5.247, 3.138, 12.849], [6.549, 4.286, 10.873], [9.471, 7.399, 7.239], [5.032, 4.653, 13.543], [7.084, 4.106, 6.081], [6.847, 7.235, 11.641], [9.603, 10.308, 14.333], [6.29, 1.633, 10.779], [4.782, 8.179, 12.904], [10.009, 3.853, 5.826], [5.543, 4.683, 8.229], [5.103, 0.287, 13.57], [9.631, 6.85, 11.284], [8.398, 7.736, 11.822], [4.312, 5.512, 12.333], [0.336, 0.565, 11.795], [2.164, 1.002, 8.218], [5.457, 8.102, 11.441], [2.068, 5.464, 8.641], [10.396, 0.297, 17.417], [3.861, 1.12, 10.304], [4.192, 4.756, 14.913], [8.352, 6.4, 7.871], [6.032, 5.204, 6.755], [10.206, 9.215, 9.012], [9.594, 3.555, 20.998], [2.088, 10.416, 20.379], [7.832, 9.372, 19.034], [8.257, 5.698, 15.557], [9.888, 5.084, 13.734], [3.322, 9.052, 14.876], [3.531, 8.816, 20.827], [9.712, 8.991, 15.37], [9.905, 2.274, 18.868], [9.063, 9.212, 17.416], [10.173, 8.899, 22.642], [6.044, 3.93, 19.593], [2.119, 1.821, 22.304], [3.3, 1.779, 20.641], [6.617, 0.681, 15.118], [5.265, 5.975, 19.734], [9.03, 5.446, 17.44], [4.348, 3.598, 20.794], [8.905, 1.636, 20.793], [1.497, 10.311, 18.463], [0.271, 8.612, 18.414], [7.029, 4.972, 21.538], [6.148, 10.641, 19.705], [2.474, 3.53, 16.909], [9.985, 7.249, 20.756], [7.431, 7.962, 22.569], [6.156, 6.836, 21.617], [4.786, 1.566, 18.986], [10.099, 10.39, 20.502], [1.724, 3.771, 20.504], [2.2, 8.867, 22.458], [7.09, 2.173, 19.914], [2.915, 8.577, 18.772], [0.845, 7.142, 22.217], [1.942, 7.031, 20.519], [2.973, 10.586, 17.113], [6.368, 7.616, 18.592], [5.028, 3.917, 17.815], [2.111, 5.246, 22.527], [3.838, 2.027, 17.287], [2.661, 5.307, 18.713], [7.858, 0.35, 16.751], [9.321, 1.879, 16.713], [7.652, 7.095, 20.171], [8.938, 5.459, 20.758], [5.237, 6.855, 17.002], [1.007, 3.562, 18.494], [6.517, 5.213, 13.825], [1.416, 6.963, 18.338], [3.242, 5.392, 20.818], [0.731, 3.604, 22.198], [8.063, 7.374, 17.442], [8.601, 8.759, 21.164], [10.115, 1.639, 22.486], [3.966, 8.716, 16.76], [10.57, 6.602, 16.62], [5.055, 1.714, 15.844], [7.598, 10.552, 21.162], [3.808, 5.248, 16.856], [10.135, 5.43, 22.539], [2.691, 7.016, 16.735], [5.615, 8.607, 20.38], [7.79, 2.654, 15.456], [7.8, 4.779, 18.888], [4.161, 6.982, 21.879], [4.526, 0.24, 21.065], [7.856, 2.834, 12.6], [10.454, 5.413, 18.981], [9.756, 6.791, 14.73], [2.171, 1.86, 18.855], [10.144, 1.158, 15.058], [0.907, 10.489, 22.092], [8.198, 4.086, 14.106], [0.098, 4.427, 11.033], [4.041, 1.753, 13.274], [6.092, 5.79, 9.784], [10.078, 3.788, 16.851], [5.47, 9.396, 18.03], [5.764, 9.147, 15.338], [6.54, 6.727, 15.324], [8.619, 7.75, 13.407]]}, "run_times": ["melt and quench of 2 cells with the learned potential PET-MAD, 64 runs (153 atoms): 2,410 to 6,810 s each on 4 vCPUs (AMD EPYC, Intel Xeon).", "r²SCAN relaxation, 128 runs (153 atoms): 100 to 807 s each on 16 vCPUs (AMD EPYC, Intel Xeon).", "HSE06 single point, 4 runs (153 atoms): 536 to 932 s each on 16 vCPUs (AMD EPYC, Intel Xeon)."]}